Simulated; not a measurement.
{"formula": "La3Pd2Au3", "space_group": "Cmcm", "property": "plasma frequency and Fermi velocity", "method": {"name": "r²SCAN", "program": "The DFT code and BoltzTraP2 26.3.1", "known_error": "In our tests on 28 metals, its plasma frequencies missed the measured ones by 13% in the median and were mostly too high, most of all in the magnets Fe and FeSn, at 1.7 and 2.6 times the measured."}, "notes": ["BoltzTraP2 interpolated the bands from 1748 irreducible k-points. The sums over the Fermi surface are at 300 K, without spin–orbit coupling. The plasma frequency is Drude's, unscreened. All electrons are taken to have one mean free path λ, which isn't calculated. Correlations that make electrons heavier are left out."], "structure": {"cell": {"a": 4.217, "b": 10.676, "c": 17.114}, "sites": [["La", "4c", 0, 0.1601, 0.25], ["La", "8f", 0, 0.4241, 0.101], ["Pd", "8f", 0, 0.2813, 0.6209], ["Au", "4c", 0, 0.8799, 0.25], ["Au", "8f", 0, 0.1283, 0.0333]], "relaxed_in": "r²SCAN", "starting_structure": "a calculated one from the Open Quantum Materials Database"}, "values": {"plasma_frequency_eV": 2.78, "rms_fermi_velocity_1e5_m_per_s": 3.74, "resistivity_times_mean_free_path_1e-16_ohm_m2": 25.3, "lowest_plasma_frequency_eV": 1.93, "highest_plasma_frequency_eV": 3.52, "resistivity_times_mean_free_path_along_best_axis_1e-16_ohm_m2": 16.8, "resistivity_times_mean_free_path_along_worst_axis_1e-16_ohm_m2": 48.1}, "ground_state": {"method": "r²SCAN", "program": "dft", "energy_above_hull_meV_per_atom": 0, "magnetic_order": "none"}, "notes_on_the_results": {"notes": ["The plasma frequency is 3.52 eV along a, 2.67 along c and 1.93 along b, with a root mean square of 2.78. On their own k-mesh, these sums have 0.51 states per eV and atom at the Fermi level.", "The resistivity times λ is 16.8 × 10⁻¹⁶ Ω m² along a, 26.3 along c and 48.1 along b, with a harmonic mean of 25.3."]}, "run_times": {"this_property": ["r²SCAN single point with band energies, 12 runs (16 atoms, 120 k-points): from 22 s (bands at 54 k-points) to 2.4 min (bands at 320 k-points) on 16 vCPUs (AMD EPYC), summing to 13 min.", "BoltzTraP2, band interpolation and Boltzmann transport, 5 runs (16 atoms, 9 bands): from 3 s (54 irreducible k-points) to 15 s (1,748 irreducible k-points) on 4 vCPUs (AMD EPYC), summing to 30 s.", "Together these used 3.5 vCPU-hours."]}}